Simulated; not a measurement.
{"reaction": "B(tBu)3 → B(tBu)2 + tBu", "what": "Loss of tBu from tris(tert-butyl)borane as a radical, in the gas", "ligands": {"tBu": "tert-butyl"}, "about": "Each species is calculated as one uncharged molecule in vacuum, in its lowest form found, whatever its form in a real solid, liquid or vapour. Molecules are chosen to fill series, and some have never been made.", "series": ["Loss of tBu from M(tBu)3 as a radical, in the gas", "Loss of X from BX3 as a radical, in the gas", "Loss of tBu from B(tBu)Z2 as a radical, in the gas"], "method": {"program": "The DFT code, in Gaussian basis sets, with all electrons and scalar relativity (X2C).", "structures": "Shapes, conformers and spins were searched with the learned potential OrbMol-v2. The lowest few of each spin were then relaxed in PBE0-D3(BJ), which also gave the harmonic vibrations. That used x2c-TZVPPall on C and H, and the energies' basis on other atoms.", "energies": "Single points on those structures, each with a search for lower electronic states, in x2c-TZVPPall (quadruple zeta from K on) with added diffuse functions, and with no counterpoise correction. Open shells are unrestricted, and so is a singlet where that lowers it. Each species has the spin that is lowest in ωB97M-V, which is the main method. ωB97M(2) is a double hybrid.", "CCSD(T)": "On restricted Hartree–Fock orbitals, in x2c-TZVPPall, plus MP2's change on going to x2c-QZVPPall with added diffuse functions. Hf to Hg instead have cc-pwCVTZ-PP and cc-pwCVQZ-PP, with core potentials. The valence is correlated, with any shells just under it, and the rest is frozen. It isn't extrapolated to a complete basis.", "thermal_terms": "An ideal gas at 1 bar, of rigid rotors with PBE0-D3(BJ)'s unscaled harmonic vibrations. The entropy of modes under about 100 cm⁻¹ is damped by Grimme's formula. Only one conformer counts, so entropies and free energies of floppy molecules are rough. All the methods share these terms, and the spin–orbit shift.", "charges_and_bond_orders": "Intrinsic charges and spin populations come from the DFT code's own form of intrinsic atomic orbitals, and bond orders are Wiberg–Mayer indices in similar orbitals.", "spin_orbit_coupling": "Only degenerate radicals' first-order lowering is counted, from their PBE0 orbitals, or for a free atom from the DFT code's built-in PBE atom."}, "check_against_measurements": "This reaction counts as unchecked, as the check had too few cases like it. On 36 measured main-group bond enthalpies (nearly all to H, halogens or alkyls, and none of them to Ga or In), ωB97M-V is off by a mean of 10 kJ/mol (3.1%), and passes the marks that were set beforehand.", "check_of_the_search": "Of 139 random reactions that were searched again, with 2.5 times the effort and other random starts, 0 of 263 species and 2 of 32 saddles came out over 4 kJ/mol lower. The largest fall in a barrier was 41 kJ/mol (13%). The reaction enthalpies moved by a mean of 0.1 kJ/mol (0.04%). That leaves out 1 whose repeat hadn't ended.", "products_less_reactants": {"enthalpy_at_298_K_kJ_per_mol": {"ωB97M-V": 318.5, "PBE0-D3(BJ)": 285.5, "r²SCAN-D4": 263.9, "ωB97M(2)": 318.8, "CCSD(T)": 317.9}, "agreement": "The 5 values agree on its sign. They span 55 kJ/mol, or 17% of ωB97M-V's.", "its_parts_kJ_per_mol": {"ωB97M-V electronic energy": 338.7, "spin–orbit shift": 0.0, "PBE0-D3(BJ) zero-point energy": -26.6, "heating to 298 K": 6.4}, "PBE0-D3(BJ)_entropy_at_298_K_J_per_mol_K": 238, "ωB97M-V_Gibbs_energy_at_1_bar_kJ_per_mol": {"298 K": 248, "500 K": 199, "700 K": 152}, "D3(BJ)_dispersion's_part_of_PBE0's_value_kJ_per_mol": 31.2}, "the_broken_bond_in_PBE0-D3(BJ)": {"ligand": "tBu", "distances_Å": {"B–C": 1.625}, "bond_order": 0.95, "relaxed_force_constant_N_per_m": 275, "ligand's_intrinsic_charge_e": -0.11, "ligand's_Bader_charge_e": -0.62, "electronic_energy_to_part_the_unrelaxed_fragments_kJ_per_mol": 422, "their_relaxation_afterwards_kJ_per_mol": {"the rest": -48, "the ligand": -69}}, "ceilings_on_the_rate": {"method": "A rough ceiling, as no path was searched: the equilibrium constant, times the rate at which the two products would rejoin if every collision of hard spheres 5 Å across did so, and at most kT/h. A barrier to rejoining, a change of spin or the need to line up makes the real rate lower, perhaps by powers of ten. It's the forward rate alone, in the high-pressure limit, so a small molecule at a reactor's pressure can be far slower, and a surface far faster. The rates aren't checked against measurements, and an error of 10 kJ/mol changes one 8-fold at 300 °C. The methods share their entropies, whose error can be tenfold too, and isn't in the spread.", "200 °C": {"log10_of_the_rate_per_s": {"ωB97M-V": -12.9, "PBE0-D3(BJ)": -9.3, "r²SCAN-D4": -6.9, "ωB97M(2)": -13.0, "CCSD(T)": -12.9}, "spread_across_methods_in_powers_of_ten": 6.1, "in_ωB97M-V": {"set_by": "the products' parting", "ΔH_kJ_per_mol": 318, "log10_of_the_prefactor_of_exp(−ΔH/RT)_per_s": 22.2}}, "300 °C": {"log10_of_the_rate_per_s": {"ωB97M-V": -6.8, "PBE0-D3(BJ)": -3.8, "r²SCAN-D4": -1.9, "ωB97M(2)": -6.9, "CCSD(T)": -6.8}, "spread_across_methods_in_powers_of_ten": 5.0, "in_ωB97M-V": {"set_by": "the products' parting", "ΔH_kJ_per_mol": 318, "log10_of_the_prefactor_of_exp(−ΔH/RT)_per_s": 22.1}}, "400 °C": {"log10_of_the_rate_per_s": {"ωB97M-V": -2.6, "PBE0-D3(BJ)": 0.0, "r²SCAN-D4": 1.7, "ωB97M(2)": -2.6, "CCSD(T)": -2.5}, "spread_across_methods_in_powers_of_ten": 4.3, "in_ωB97M-V": {"set_by": "the products' parting", "ΔH_kJ_per_mol": 317, "log10_of_the_prefactor_of_exp(−ΔH/RT)_per_s": 22.0}}}, "species": [{"species": "B(tBu)3", "name": "tris(tert-butyl)borane", "formula": "C12H27B", "spin": "singlet", "starts_relaxed": {"by the learned potential": 32, "by DFT, until clearly higher": 1}, "in_PBE0-D3(BJ)": {"bonds_to_the_centre": [{"ligand": "tBu", "count": 3, "distances_Å": {"B–C": 1.625}, "bond_order": 0.95, "relaxed_force_constant_N_per_m": 275, "ligand's_intrinsic_charge_e": -0.11}], "angles_degrees": {"C–B–C": [120]}, "centre's_charge_e": {"intrinsic": 0.33, "Bader": 1.87}, "dipole_moment_D": 0.1, "highest_filled_level_eV": -7.46, "orbital_gap_eV": 6.83, "zero_point_energy_kJ_per_mol": 974.7, "entropy_at_298_K_J_per_mol_K": 522, "strongest_harmonic_infrared_bands_[cm⁻¹,km/mol]": [[927, 94], [3035, 317], [3089, 62], [3104, 200], [3145, 78]], "atoms_Å": "B 0.000 0.000 0.000; C -1.456 2.273 0.466; C -0.310 1.334 0.875; C -0.669 0.844 2.293; C 0.916 2.263 0.949; H -2.413 1.778 0.317; H -1.217 2.837 -0.436; H -1.598 3.006 1.267; H -0.756 1.706 2.962; H -1.632 0.327 2.300; H 0.068 0.169 2.722; H 1.746 1.850 1.509; H 1.278 2.527 -0.049; H 0.625 3.197 1.440; C 2.326 -0.439 1.379; C 1.273 -0.937 0.377; C 0.690 -2.222 1.001; C 2.099 -1.303 -0.870; H 2.996 -1.273 1.614; H 2.946 0.352 0.957; H 1.918 -0.085 2.324; H -0.072 -2.699 0.389; H 1.496 -2.948 1.151; H 0.248 -2.020 1.980; H 3.007 -1.827 -0.555; H 1.580 -1.951 -1.566; H 2.420 -0.409 -1.413; C -1.375 0.635 -2.137; C -1.057 -0.489 -1.133; C -0.726 -1.694 -2.026; C -2.344 -0.881 -0.378; H -0.464 1.029 -2.597; H -1.989 0.226 -2.946; H -1.921 1.466 -1.708; H -0.426 -2.589 -1.484; H 0.051 -1.459 -2.755; H -1.624 -1.954 -2.597; H -2.710 -0.108 0.294; H -3.138 -1.091 -1.103; H -2.195 -1.788 0.212"}}, {"species": "B(tBu)2", "name": "bis(tert-butyl)boron", "formula": "C8H18B", "spin": "doublet", "⟨S²⟩_in_ωB97M-V": 0.751, "starts_relaxed": {"by the learned potential": 32, "by DFT, until clearly higher": 1}, "in_PBE0-D3(BJ)": {"bonds_to_the_centre": [{"ligand": "tBu", "count": 2, "distances_Å": {"B–C": 1.564}, "bond_order": 0.99, "relaxed_force_constant_N_per_m": 340, "ligand's_intrinsic_charge_e": -0.1}], "angles_degrees": {"C–B–C": [135]}, "centre's_charge_e": {"intrinsic": 0.19, "Bader": 1.34}, "centre's_intrinsic_spin_population": 0.92, "dipole_moment_D": 1.02, "highest_filled_level_eV": -4.74, "orbital_gap_eV": 3.79, "zero_point_energy_kJ_per_mol": 642.1, "entropy_at_298_K_J_per_mol_K": 447, "strongest_harmonic_infrared_bands_[cm⁻¹,km/mol]": [[1048, 34], [1514, 50], [3026, 175], [3098, 140], [3125, 108]], "atoms_Å": "B 0.000 0.000 0.000; C 1.721 -1.778 -0.662; C 0.584 -0.879 -1.155; C -0.447 -1.741 -1.890; C 1.167 0.163 -2.131; H 1.358 -2.521 0.050; H 2.178 -2.313 -1.502; H 2.497 -1.194 -0.164; H -1.262 -1.149 -2.308; H 0.034 -2.273 -2.718; H -0.881 -2.494 -1.228; H 1.702 -0.358 -2.931; H 1.881 0.828 -1.638; H 0.389 0.775 -2.590; C -1.175 1.844 1.334; C -1.331 0.787 0.238; C -2.301 -0.303 0.739; C -1.916 1.450 -1.012; H -0.479 2.629 1.031; H -2.140 2.316 1.551; H -0.794 1.402 2.256; H -2.527 -1.038 -0.035; H -1.905 -0.832 1.610; H -3.241 0.168 1.041; H -2.874 1.924 -0.769; H -1.256 2.231 -1.395; H -2.097 0.736 -1.816"}}, {"species": "tBu", "name": "tert-butyl radical", "formula": "C4H9", "smiles": "C[C](C)C", "spin": "doublet", "⟨S²⟩_in_ωB97M-V": 0.754}], "run_times": ["search over shapes, conformers and spins, with the learned potential OrbMol-v2, 3 runs (13 to 40 atoms): 9 to 194 s each on 4 vCPUs (AMD EPYC).", "PBE0-D3(BJ) relaxations and vibrations, in the DFT code (40 atoms): 209 s on 16 vCPUs (AMD EPYC).", "single points in four functionals, with PBE0's charges and bond orders, in the DFT code (40 atoms): 225 s on 16 vCPUs (AMD EPYC).", "PBE0-D3(BJ) relaxations and vibrations, in the DFT code (27 atoms): 247 s on 8 vCPUs (AMD EPYC).", "single points in four functionals, with PBE0's charges and bond orders, in the DFT code (27 atoms): 198 s on 8 vCPUs (AMD EPYC).", "PBE0-D3(BJ) relaxations and vibrations, in the DFT code (13 atoms): 42 s on 4 vCPUs (AMD EPYC).", "single points in four functionals, with PBE0's charges and bond orders, in the DFT code (13 atoms): 39 s on 4 vCPUs (AMD EPYC).", "CCSD(T) in a triple-zeta basis, and MP2 in a quadruple-zeta one, in the DFT code, 2 runs (27 to 40 atoms): 69 to 78 s each on one H200.", "CCSD(T) in a triple-zeta basis, and MP2 in a quadruple-zeta one, in the DFT code (13 atoms): 83 s on 8 vCPUs (AMD EPYC).", "PBE0-D3(BJ) single points of the two unrelaxed fragments, in the DFT code (27 atoms): 16 s on 8 vCPUs (AMD EPYC)."]}